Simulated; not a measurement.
{"film": "organosilicate glass (SiCOH) with one methyl group to three Si", "guest": "Ni", "charge": "0", "method": "Plane-wave PAW DFT in our DFT code, at Γ, in fixed periodic cells with one added atom of the guest. Many starts were proposed by a learned potential, and r²SCAN found every structure here, with a cutoff of 330 eV, coarse grids and a held total spin. Energies are single points at those structures, with a free spin and the program's search for lower electronic states, in r²SCAN, r²SCAN+rVV10 and PBEsol at 570 eV, and in HSE06 and DD-PBE0 at 510 eV. (The cutoffs are smooth, and the program's warnings quote their upper ends, 10% higher.) Another method may prefer another site, spin or path than r²SCAN's. DD-PBE0 is PBE0 with 1/ε∞ of exact exchange, here 0.48. A full shell with a wide gap was tested for a magnetic state only in r²SCAN. There is no spin–orbit coupling, and no thermal or zero-point term. A cell's highest filled and lowest empty Kohn–Sham levels are given where they lie at the guest, shifted for its images, which can put them outside the gap.", "cells": "The film is modelled by 5 periodic cells, with no surface, which were chosen from 12 for a low energy and a wide gap. Each was built from chosen groups, with no dangling bond, by Wooten, Winer and Weaire's bond switching on our own rough springs, at a chosen 1.72 g/cm³, so its chemistry is assumed, and a deposited film has more defects. The learned potential PET-MAD-S 1.6 then relaxed each, with or without a brief anneal, and kept whichever of 60 or more local disturbances lowered it, and r²SCAN+rVV10 relaxed it to zero stress. This record uses 3 of them.", "check_against_measurements": "This film and charge haven't been checked. In the method's main check, which it missed, singly charged ions' barriers in SiO₂ and As₂Se₃ were about a quarter too low. Six looser comparisons were from 56% too low to 31% too high, and four disputed or doubtful measurements were missed by factors of 2 to 9.", "known_errors": "Cells' barriers scatter by a median 21% of their mean. A missed chain leaves a barrier too high, and a missed site too low. Searched twice as hard from another seed, 11 barriers under 2.8 eV moved by a mean of 7% (37% at worst). Higher ones are usually too high: 11 moved by a mean of 12% (39% at worst), mostly downwards. The RPA, at r²SCAN's structures, differed from 113 full shells' barriers by a mean of 4%, and VASP's r²SCAN from 14 barriers by 1%. In cells four times as large, 9 barriers at charge +1 moved by a mean of 1.4%, and 3 other saddles weren't found again. Real films have rarer and deeper traps, and other defects, than a few small cells do.", "film_alone": {"atoms_in_a_cell": {"Si": 30, "C": 10, "O": 55, "H": 30}, "density_g_per_cm3": 1.79, "r²SCAN_permittivity_at_Γ_as_a_median_of_three_cells": {"static": 3.27, "optical": 2.07}, "gap_at_Γ_eV": {"r²SCAN": 6.36, "r²SCAN+rVV10": 6.22, "PBEsol": 5.68, "HSE06": 7.25, "DD-PBE0": 10.12}}, "definitions": "A cell's barrier is the highest top on the lowest chain of hops found that takes the guest from its lowest site to a site at least 10 Å away, and counts from the lowest site. The search, in r²SCAN, pulled the guest from the low sites in many directions, ran elastic bands between some of them, converged the saddles that mattered, and relaxed to both sides of each. The other methods were run only at the first site and r²SCAN's one or two highest tops, so they can miss their own highest. It's that atom's own barrier, with no field and no other defect. The charge is the whole cell's, and the barrier has no correction for its images. The film's strain energy is that of its atoms as they stand, with the guest taken away, over the untouched film. Its lasting change compares the last site with the first, each emptied and relaxed. Two of the film's atoms count as bonded up to 0.33 Å over their covalent radii's sum, unless both are Si, Ge, B or P and they share two or more N, O or C neighbours. A bond is listed as broken or made only if their distance also changes by over 0.5 Å, and a metal's contacts with metals, Si or Ge aren't listed.", "this_charge's_mean_energy_over_the_stablest_at_mid-gap_eV": {"r²SCAN": 0.26, "HSE06": 1.15}, "mean_barrier_eV": {"r²SCAN": 1.33, "r²SCAN+rVV10": 1.33, "PBEsol": 1.2, "HSE06": 1.2, "DD-PBE0": 1.21}, "methods_spread_percent_of_r²SCAN's": 10, "methods_agree_on_the_cells'_order": false, "rates": {"about": "log₁₀ of the rate a second of such a move, from each method's mean barrier, with an assumed prefactor of 10¹³ a second, no field, and the film and the charge unchanged. An error of 0.2 eV is 1.5 powers of ten at 400 °C.", "100 °C": {"r²SCAN": -5.0, "r²SCAN+rVV10": -5.0, "PBEsol": -3.2, "HSE06": -3.2, "DD-PBE0": -3.3, "r²SCAN's_slowest_and_fastest_cells": [-7.6, -1.4]}, "400 °C": {"r²SCAN": 3.0, "r²SCAN+rVV10": 3.0, "PBEsol": 4.0, "HSE06": 4.0, "DD-PBE0": 3.9, "r²SCAN's_slowest_and_fastest_cells": [1.6, 5.0]}}, "by_cell": {"cell 1": {"search": "414 pulls and 20 bands met 249 sites and 45 converged saddles, in 17,935 force calls, of which the last 3,051 gained little or nothing.", "barrier_eV": {"r²SCAN": 1.53, "r²SCAN+rVV10": 1.54, "PBEsol": 1.52, "HSE06": 1.3, "DD-PBE0": 1.2}, "r²SCAN": {"lowest_site": {"film's_bonds_changed": {"broken": {"Si–C": 1}}, "neighbours_Å": "H 1.67, C 1.86, Si 2.16, O 2.46", "guest's_Bader_charge_e": -0.0, "cell's_moment_μB": 0, "highest_filled_level": {"over_the_film's_valence_edge_eV": 3.0, "share_on_the_guest": 0.9}, "lowest_empty_level": {"over_the_film's_valence_edge_eV": 5.74, "share_on_the_guest": 0.38}, "film's_strain_energy_eV": 3.64, "atoms_within_3.6_Å_of_the_guest_xyz": "H -0.66 -1.36 0.72; C 0.95 1.56 -0.34; Si 0.15 0.64 2.05; C -0.70 -2.06 -0.18; H 1.37 1.24 -1.31; H 0.26 2.39 -0.49; O -0.94 -0.16 -2.27; H 0.29 -2.49 -0.36; H 1.77 1.89 0.30; Si -1.58 -1.59 -1.74; O -1.18 0.07 2.84; H -1.31 -2.84 0.29; O 1.40 -0.01 2.90; O 0.20 2.25 2.39; Si -1.68 1.14 -2.94"}, "highest_top": {"distance_from_the_lowest_site_Å": 2.5, "film's_bonds_changed_since_then": {"made": {"Si–C": 1}}, "neighbours_Å": "H 1.65, H 1.73, Si 2.85", "guest's_Bader_charge_e": 0.23, "cell's_moment_μB": 0, "highest_filled_level": {"over_the_film's_valence_edge_eV": 4.29, "share_on_the_guest": 0.91}, "film's_strain_energy_eV": 0.36, "atoms_within_3.6_Å_of_the_guest_xyz": "H 0.19 -0.25 -1.62; H -1.49 0.28 -0.82; C -0.99 -0.28 -1.67; H -0.27 -1.72 1.39; H -1.31 -1.33 -1.64; H -0.22 -0.35 2.53; H 2.53 -0.27 -0.66; O 1.33 1.87 1.36; H 0.65 2.01 -1.75; O -1.25 2.21 1.11; C -0.07 -1.44 2.44; Si 0.19 2.78 0.60; C 0.49 2.94 -1.22; H 0.97 -1.66 2.68"}, "hops": [{"top_eV": 1.53, "neighbours_at_the_top_Å": "H 1.65, H 1.73, Si 2.85", "next_site_eV": 0.84, "neighbours_there_Å": "H 1.69, H 1.77, H 1.79, H 1.83", "guest_moves_Å": 3.5, "film's_largest_move_Å": 2.1, "lesser_sites_passed": 1}, {"top_eV": 1.28, "neighbours_at_the_top_Å": "H 1.61, H 1.69, H 2.11, O 2.32", "next_site_eV": 0.63, "neighbours_there_Å": "H 1.64, H 1.71, O 1.92", "guest_moves_Å": 3.3, "film's_largest_move_Å": 2.6, "lesser_sites_passed": 2}, {"top_eV": 1.37, "neighbours_at_the_top_Å": "H 1.60, H 1.71, O 2.48", "next_site_eV": 1.03, "neighbours_there_Å": "H 1.77, O 1.92, H 2.04", "guest_moves_Å": 1.7, "film's_largest_move_Å": 1.8}, {"top_eV": 1.41, "neighbours_at_the_top_Å": "O 1.79, Si 2.26", "next_site_eV": 0.82, "neighbours_there_Å": "H 1.70, H 1.75, O 1.94", "guest_moves_Å": 1.6, "film's_largest_move_Å": 0.7, "lesser_sites_passed": 1}, {"top_eV": 1.33, "neighbours_at_the_top_Å": "H 1.55, H 1.83, O 2.46, O 2.49", "next_site_eV": 0.89, "neighbours_there_Å": "H 1.66, H 1.72, O 1.98", "guest_moves_Å": 1.8, "film's_largest_move_Å": 1.3}, {"top_eV": 1.32, "neighbours_at_the_top_Å": "H 1.55, H 1.75, O 2.49, O 2.49", "next_site_eV": 0.25, "neighbours_there_Å": "H 1.41, C 1.90, O 2.05, O 2.18", "guest_moves_Å": 2.0, "film's_largest_move_Å": 1.8}], "film's_bonds_changed_at_the_end": {"broken": {"C–H": 1}, "made": {"Si–C": 1}}, "lasting_change_in_the_film_eV": 0.0}}, "cell 2": {"search": "11 paths that a learned potential proposed, 205 pulls (12 of them drawing together atoms of the film that had lost a bond) and 13 bands met 174 sites and 52 converged saddles, in 10,356 force calls, of which the last 3,998 gained little or nothing.", "barrier_eV": {"r²SCAN": 1.41, "r²SCAN+rVV10": 1.36, "PBEsol": 1.34, "HSE06": 1.34, "DD-PBE0": 1.36}, "r²SCAN": {"lowest_site": {"film's_bonds_changed": {"broken": {"Si–C": 1}}, "neighbours_Å": "C 1.84, O 1.99, Si 2.12", "guest's_Bader_charge_e": -0.07, "cell's_moment_μB": 0, "highest_filled_level": {"over_the_film's_valence_edge_eV": 3.31, "share_on_the_guest": 0.91}, "lowest_empty_level": {"over_the_film's_valence_edge_eV": 5.71, "share_on_the_guest": 0.45}, "film's_strain_energy_eV": 3.8, "atoms_within_3.6_Å_of_the_guest_xyz": "C 0.66 -1.63 -0.53; O 0.20 1.91 0.53; Si -1.73 -0.46 -1.15; H 1.38 -1.77 0.29; H 1.22 -1.43 -1.46; H 0.09 -2.55 -0.66; Si 0.81 2.56 -0.86; O 2.18 1.76 -1.08; O -0.14 2.26 -2.11; O -2.62 0.90 -1.45; O -1.34 -1.05 -2.64; O -2.87 -1.47 -0.57; Si 0.08 2.56 2.04; H 0.26 -2.71 1.84; O -0.84 1.53 2.85"}, "highest_top": {"distance_from_the_lowest_site_Å": 4.2, "film's_bonds_changed_since_then": {"made": {"Si–C": 1}}, "neighbours_Å": "O 1.89, O 2.29, O 2.44", "guest's_Bader_charge_e": 0.2, "cell's_moment_μB": 0.0, "guest's_Hirshfeld_moment_μB": 0.16, "highest_filled_level": {"over_the_film's_valence_edge_eV": 5.03, "share_on_the_guest": 0.93}, "film's_strain_energy_eV": 0.3, "atoms_within_3.6_Å_of_the_guest_xyz": "O 1.25 -0.48 -1.34; O 0.17 0.16 2.28; O -1.60 1.56 0.99; Si -0.35 1.69 2.01; Si 0.72 0.42 -2.61; Si 1.98 -1.93 -1.01; H 2.60 -0.92 1.10; O 0.48 1.97 -2.21; O -2.01 -2.17 0.72; O 0.80 2.72 1.55; O 0.81 -3.05 -1.07; O -0.53 -0.29 -3.33; C 2.84 -1.86 0.61; O -2.02 -2.05 -1.96"}, "hops": [{"top_eV": 1.37, "neighbours_at_the_top_Å": "H 1.82, O 1.97, O 2.06, Si 2.09", "next_site_eV": 0.63, "neighbours_there_Å": "O 1.84, O 1.92, H 2.13, Si 2.14", "guest_moves_Å": 1.6, "film's_largest_move_Å": 3.8, "lesser_sites_passed": 2}, {"top_eV": 1.37, "neighbours_at_the_top_Å": "O 1.85, Si 2.19, O 2.45", "next_site_eV": 0.62, "neighbours_there_Å": "O 1.89, O 1.89", "guest_moves_Å": 2.5, "film's_largest_move_Å": 1.8, "lesser_sites_passed": 3}, {"top_eV": 1.41, "neighbours_at_the_top_Å": "O 1.89, O 2.29, O 2.44", "next_site_eV": 1.03, "neighbours_there_Å": "O 1.92, O 1.97", "guest_moves_Å": 1.3, "film's_largest_move_Å": 1.7}, {"top_eV": 1.32, "neighbours_at_the_top_Å": "O 1.87, Si 2.28, O 2.34, O 2.41", "next_site_eV": 0.62, "neighbours_there_Å": "O 1.85, O 1.90", "guest_moves_Å": 1.4, "film's_largest_move_Å": 0.7}, {"top_eV": 1.31, "neighbours_at_the_top_Å": "O 1.85, Si 2.19, O 2.31, O 2.39", "next_site_eV": 0.96, "neighbours_there_Å": "O 1.90, O 1.94", "guest_moves_Å": 1.7, "film's_largest_move_Å": 0.5, "lesser_sites_passed": 2}, {"top_eV": 1.35, "neighbours_at_the_top_Å": "H 1.74, O 1.93, O 2.19", "next_site_eV": 0.04, "neighbours_there_Å": "H 1.42, C 1.90, O 2.07, O 2.16", "guest_moves_Å": 4.3, "film's_largest_move_Å": 2.4, "lesser_sites_passed": 3}], "film's_bonds_changed_at_the_end": {"broken": {"C–H": 1}, "made": {"Si–C": 1}}, "lasting_change_in_the_film_eV": 0.0}}, "cell 3": {"search": "11 paths that a learned potential proposed, 314 pulls (27 of them drawing together atoms of the film that had lost a bond) and 25 bands met 235 sites and 70 converged saddles, in 16,423 force calls, of which the last 4,349 gained little or nothing.", "barrier_eV": {"r²SCAN": 1.06, "r²SCAN+rVV10": 1.08, "PBEsol": 0.75, "HSE06": 0.97, "DD-PBE0": 1.08}, "r²SCAN": {"lowest_site": {"film's_bonds_changed": {"broken": {"Si–C": 1}}, "neighbours_Å": "C 1.85, Si 2.09, O 2.10, O 2.19", "guest's_Bader_charge_e": -0.11, "cell's_moment_μB": 0, "highest_filled_level": {"over_the_film's_valence_edge_eV": 3.29, "share_on_the_guest": 0.89}, "film's_strain_energy_eV": 3.61, "atoms_within_3.6_Å_of_the_guest_xyz": "C 0.52 -1.59 0.78; Si -1.53 0.10 1.42; O -0.67 1.68 -1.07; O 0.82 -0.13 -2.02; H 1.56 -1.40 1.06; H 0.47 -2.32 -0.04; Si -0.47 0.78 -2.43; H 0.01 -2.05 1.63; H 0.95 2.06 1.55; O -2.24 1.60 1.06; Si -1.94 2.42 -0.28; O -2.73 -1.00 1.15; O -1.80 -0.10 -2.71; O -1.32 0.11 3.04; Si 1.73 -1.21 -2.86"}, "highest_top": {"distance_from_the_lowest_site_Å": 4.4, "film's_bonds_changed_since_then": {"made": {"Si–C": 1}}, "neighbours_Å": "H 1.65, H 1.68, H 1.73, H 1.81, H 1.88", "guest's_Bader_charge_e": 0.26, "cell's_moment_μB": 0, "highest_filled_level": {"over_the_film's_valence_edge_eV": 4.17, "share_on_the_guest": 0.76}, "film's_strain_energy_eV": 0.53, "atoms_within_3.6_Å_of_the_guest_xyz": "H 0.77 1.22 0.80; H -1.26 0.82 -0.76; H -0.38 -1.19 1.19; H 0.50 0.97 -1.45; H -0.66 -1.66 -0.60; C -0.59 1.20 -1.62; C -0.93 -1.88 0.47; C 1.60 0.99 1.55; H -0.91 0.66 -2.52; H -0.50 -2.85 0.71; H 1.17 1.20 2.53; Si 2.52 -0.59 1.66; H 2.31 1.80 1.32; O 3.10 -1.05 0.22; H -1.00 2.33 2.09; Si -2.73 -1.69 0.80; O 1.64 -1.84 2.22; O -2.93 -0.26 1.57"}, "hops": [{"top_eV": 0.76, "neighbours_at_the_top_Å": "H 1.65, H 1.67, H 1.74, H 1.98", "next_site_eV": 0.48, "neighbours_there_Å": "H 1.59, H 1.76, H 1.77, Si 2.48", "guest_moves_Å": 3.4, "film's_largest_move_Å": 1.9, "lesser_sites_passed": 3}, {"top_eV": 1.06, "neighbours_at_the_top_Å": "H 1.65, H 1.68, H 1.73, H 1.81, H 1.88", "next_site_eV": 0.28, "neighbours_there_Å": "H 1.63, C 1.86, Si 2.13", "guest_moves_Å": 5.4, "film's_largest_move_Å": 1.8, "lesser_sites_passed": 6}, {"top_eV": 0.92, "neighbours_at_the_top_Å": "H 1.58, H 1.79, H 2.12, O 2.16, Si 2.37", "next_site_eV": 0.4, "neighbours_there_Å": "H 1.43, C 1.88, O 2.10, O 2.10", "guest_moves_Å": 1.8, "film's_largest_move_Å": 1.9, "lesser_sites_passed": 1}, {"top_eV": 0.69, "neighbours_at_the_top_Å": "H 1.43, C 1.88, O 2.09", "next_site_eV": 0.42, "neighbours_there_Å": "H 1.40, C 1.89, O 2.04, O 2.35", "guest_moves_Å": 2.1, "film's_largest_move_Å": 3.2}, {"top_eV": 0.65, "neighbours_at_the_top_Å": "H 1.40, C 1.87, O 2.04", "next_site_eV": 0.42, "neighbours_there_Å": "H 1.41, C 1.89, O 2.07, O 2.19", "guest_moves_Å": 1.5, "film's_largest_move_Å": 2.0}, {"top_eV": 0.92, "top_is": "a site with next to no barrier beside it", "neighbours_at_the_top_Å": "H 1.41, C 1.89, O 2.09, O 2.24", "next_site_eV": 0.92, "neighbours_there_Å": "H 1.41, C 1.89, O 2.09, O 2.24", "guest_moves_Å": 1.4, "film's_largest_move_Å": 1.7}], "film's_bonds_changed_at_the_end": {"broken": {"C–H": 1}, "made": {"Si–C": 1}}, "lasting_change_in_the_film_eV": 0.0}}}, "doubts": ["Some of these results are doubtful; see the notes after them."], "notes_on_the_results": {"doubts": ["At the highest top in cell 2, the state in DD-PBE0 has opposite spins on different atoms, but the structure was found without spin."]}, "run_times": ["further relaxations at one charge, in r²SCAN at the searches' cutoff, in our DFT code, 3 runs (126 atoms): 108 to 117 s each on one H100.", "a stretch of the search for hops, in r²SCAN at the searches' cutoff, in our DFT code, 6 runs (126 atoms): 605 to 1,289 s each on one H100.", "bands that could complete a lower chain, in r²SCAN at the searches' cutoff, in our DFT code, 3 runs (126 atoms): 25 to 94 s each on one H100.", "single points in r²SCAN, with the search for lower states, in our DFT code, 9 runs (125 to 126 atoms): 196 to 946 s each on 8 vCPUs (AMD EPYC, AMD EPYC 9755, Intel Xeon 6975P-C).", "single points in r²SCAN, then r²SCAN+rVV10, then PBEsol, with the search for lower states, in our DFT code, 9 runs (126 atoms): 151 to 562 s each on 8 vCPUs (AMD EPYC, AMD EPYC 9755, Intel Xeon 6975P-C).", "single points in HSE06, then DD-PBE0, with the search for lower states, in our DFT code, 9 runs (126 atoms): 40 to 70 s each on one H100.", "relaxations of the film with the guest taken out, in r²SCAN at the searches' cutoff, in our DFT code, 3 runs (125 atoms): 189 to 258 s each on 4 vCPUs (AMD EPYC, AMD EPYC 9755).", "searches for saddles and their ends with a learned potential, and not DFT, 4 runs (126 atoms): 308 to 460 s each on one shared H100.", "saddles from proposed paths, in r²SCAN at the searches' cutoff, in our DFT code, 2 runs (126 atoms): 262 to 274 s each on one H100."]}